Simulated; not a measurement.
{"material": "amorphous SiO₂/largely crystalline HfO₂ with an oxide layer of 50% B and 50% Dy", "family": "dipole layers between amorphous silica and largely crystalline hafnia", "design": {"dopant": "B", "codopant": "Dy", "share": 50}, "added_cations_1e14_per_cm2": {"B": 3.63, "Dy": 3.63}, "method": "Learned potentials made this structure. NEP89 quenched the two films, and PET-MAD relaxed them, and then, with every mass set to 25 u, melted the middle of the stack at 5000 K, held it at 3200 K for 4.5 ps, cooled it to 1400 K in 9 ps and then to 100 K, and relaxed it. r²SCAN in our DFT code at 500 eV (PAW, Γ point, dipole correction) then relaxed it for up to 12 steps, towards 0.12 eV/Å. Atoms tagged 0 stayed where the potentials put them, and those tagged 2 moved as one body. The undoped stacks' and crystalline oxides' values were calculated beforehand in our DFT code, with the same PAW files. A threshold shift is the vacuum step of a blank, which is the same stack with a layer of HfO₂, less this stack's. The learned potential is poor for open 4f shells, so it melted Y in place of Dy, and only the DFT relaxation tells the two apart. There Dy is trivalent, with its 4f electrons held in the core, so their levels are left out of the gap.", "check_against_measurements": "This method missed its check: for six elements, differences between mean shifts were 0.32 V off, where 0.25 was allowed and predicting no change gives 0.44. That supports a large change's direction, and not its size. The other quantities are unchecked. No measured shift was compared for B. Measured with Dy alone, in other stacks: about −0.25 V from a 1 nm cap, of which an unknown share reached the interface (Van Elshocht et al., Journal of Vacuum Science and Technology B 27, 209, 2009).", "limits": "There is no silicon channel, gate metal or fixed charge, and the layer was put at the interface by hand. The potentials have no explicit long-range electrostatics. PET-MAD's energies favour large dipoles more than r²SCAN's do, so it probably exaggerates differences between layers. The slab's free faces can set its gap. The melt's height is fixed by an assumed volume for each oxide, which the added thickness mostly repeats.", "note": "This is one small glass. Its step scatters from glass to glass by 0.6 to 1.2 V, depending on the layer, so only the mean of many is a prediction. A state's shares are as our DFT code divides it among the atoms, and another division would give other shares.", "caution": "Some of these results are doubtful; see the notes after them.", "zero_of_the_shifts": "The blank only adds HfO₂ to HfO₂, which should shift nothing, yet its vacuum step lies 0.26 ± 0.05 V from that of the stack with no layer, for an unknown cause. So the zero of these shifts is unsure by about that much, and those from the blank were mostly more negative than the measured ones.", "threshold_shift_of_all_cells_V": {"mean": -0.361, "standard_error": 0.077, "cells": 128, "mean_from_the_stack_with_no_layer": -0.097}, "r2SCAN": {"vacuum_step_hafnia_less_silica_eV": -0.832, "slab_gap_eV": 4.092, "highest_filled_state_shares": {"O": 0.95, "Si": 0.0, "Hf": 0.05, "Dy": 0.0, "B": 0.0}, "lowest_empty_state_shares": {"O": 0.42, "Si": 0.0, "Hf": 0.57, "Dy": 0.01, "B": 0.0}, "threshold_shift_V": -0.808, "largest_force_left_eV_per_angstrom": 0.108, "dopants": {"B": {"effective_coordination_number": 3.07, "oxygen_bond_angstrom": 1.389, "share_of_its_oxygens_on_Si": 0.0, "share_of_its_oxygens_on_Hf": 0.82}, "Dy": {"effective_coordination_number": 5.38, "oxygen_bond_angstrom": 2.275, "share_of_its_oxygens_on_Si": 0.3, "share_of_its_oxygens_on_Hf": 0.7}}, "Si_O_Si_bridges": 42, "oxygens_on_one_Si": 12, "O_O_bonds": 0}, "HSE06_on_that_structure": {"vacuum_step_hafnia_less_silica_eV": -0.923, "slab_gap_eV": 5.119}, "structure_from_the_learned_potentials": {"cell_angstrom": [10.5, 10.5, 29.0], "elements": "O O Si O Si O Si O O O O Si O Si O O Si O O O O O O Si O O O O Si O O O Si Si Si O O Si O O Si O Si O O Si Si O O Si O Si Si O Si Si O O O O O O O O O O O Si O O Si Si O O Hf Hf O O O Hf Hf O O O O Hf Hf O Hf O Hf Hf O O O O O O O Hf Hf O O O O O O O O O Hf Hf O O O Hf Hf O O Hf O Hf O O O O Hf O Hf Hf O Hf Hf O O O O O Hf O Hf O O O Dy B O O O Dy B O O O B O O O Dy B Dy O O O", "tags": "00001100111011010101000000110000100001011011001110101111010001100100101011122122111212212221211121221111211112211212122221222111222112221212122111111111111111111111", "positions_angstrom": [[2.664, 7.051, 7.475], [5.564, 3.476, 7.947], [6.219, 0.589, 6.976], [2.446, 10.055, 8.886], [6.277, 4.276, 10.551], [9.641, 9.258, 11.884], [6.163, 3.412, 6.446], [1.375, 8.033, 5.442], [9.507, 5.209, 18.739], [7.303, 3.107, 10.014], [4.718, 2.993, 16.312], [8.824, 4.387, 7.264], [6.356, 4.338, 12.174], [6.54, 3.323, 13.411], [7.292, 1.156, 8.089], [1.302, 5.574, 10.588], [5.41, 6.345, 5.953], [3.528, 6.992, 9.915], [6.736, 7.254, 5.643], [0.152, 0.012, 9.866], [0.376, 8.959, 7.694], [8.032, 5.595, 7.944], [9.531, 3.603, 8.504], [0.558, 3.048, 8.526], [3.46, 4.846, 8.525], [6.916, 9.828, 6.242], [8.146, 6.628, 16.651], [5.811, 0.948, 10.457], [0.179, 8.973, 6.095], [4.008, 6.889, 5.258], [3.392, 2.081, 8.547], [5.607, 4.732, 5.629], [0.989, 4.117, 11.202], [7.649, 8.38, 6.434], [3.836, 6.4, 8.402], [9.908, 4.815, 6.124], [5.872, 1.86, 5.98], [9.727, 0.211, 11.132], [5.21, 6.528, 7.551], [1.113, 8.071, 9.976], [9.611, 2.747, 12.783], [7.77, 8.082, 8.044], [4.226, 0.295, 18.783], [8.55, 7.302, 10.279], [9.162, 8.438, 5.796], [3.307, 0.58, 7.924], [7.661, 6.719, 9.048], [10.181, 1.328, 12.198], [9.932, 3.938, 11.725], [0.934, 4.253, 6.018], [1.923, 3.814, 12.471], [4.21, 3.451, 8.81], [7.101, 1.508, 9.689], [6.551, 5.772, 9.91], [1.012, 9.389, 9.087], [8.467, 8.026, 11.739], [0.987, 2.714, 5.396], [4.772, 3.696, 10.314], [1.383, 4.032, 7.547], [1.86, 5.415, 5.385], [4.829, 0.07, 7.672], [1.161, 3.025, 10.009], [8.247, 0.698, 10.637], [2.594, 0.757, 6.469], [7.766, 3.491, 6.464], [10.242, 3.063, 14.218], [0.278, 0.039, 5.589], [2.464, 6.873, 5.855], [1.855, 3.014, 15.808], [0.528, 1.597, 7.778], [2.071, 7.008, 10.711], [1.073, 1.298, 6.248], [0.142, 3.197, 20.14], [6.646, 4.128, 14.786], [8.997, 1.199, 19.373], [2.519, 8.716, 23.321], [1.049, 8.719, 21.927], [3.491, 5.141, 14.676], [9.02, 8.727, 21.72], [2.521, 1.714, 23.32], [6.664, 8.53, 19.562], [7.967, 10.097, 19.32], [4.517, 4.947, 17.741], [1.373, 10.467, 23.741], [6.124, 10.121, 14.592], [2.52, 5.212, 23.318], [10.437, 3.465, 22.205], [7.715, 2.771, 19.17], [7.774, 5.218, 23.305], [3.818, 6.965, 23.691], [5.183, 6.966, 22.215], [2.006, 1.971, 19.838], [3.817, 10.465, 23.696], [4.451, 0.055, 17.185], [9.013, 4.515, 16.257], [0.222, 0.246, 20.065], [9.02, 1.716, 21.723], [0.192, 8.947, 14.941], [1.052, 5.215, 21.922], [5.181, 10.466, 22.218], [0.872, 5.108, 19.581], [5.238, 10.102, 19.851], [1.244, 4.588, 17.486], [2.338, 6.571, 19.058], [3.766, 8.72, 21.735], [2.595, 3.92, 19.888], [7.014, 4.752, 17.585], [4.288, 1.922, 18.99], [7.646, 6.847, 19.932], [6.295, 8.718, 21.922], [5.184, 3.465, 22.214], [9.577, 9.607, 16.437], [5.62, 4.099, 19.962], [6.298, 1.714, 21.928], [6.807, 1.688, 16.782], [10.439, 6.967, 22.204], [0.398, 7.646, 13.486], [9.07, 6.97, 23.673], [6.627, 10.464, 23.74], [7.772, 8.718, 23.306], [9.023, 5.218, 21.72], [3.99, 5.514, 19.542], [1.373, 3.466, 23.742], [9.069, 10.469, 23.683], [3.769, 1.713, 21.734], [7.729, 8.774, 15.843], [7.856, 4.974, 19.805], [0.697, 6.069, 14.688], [7.775, 1.715, 23.311], [10.435, 10.469, 22.208], [3.818, 3.462, 23.69], [5.242, 1.2, 15.745], [5.778, 3.104, 18.2], [6.298, 5.218, 21.92], [6.628, 3.47, 23.736], [1.376, 6.964, 23.736], [5.062, 7.081, 20.128], [9.068, 3.468, 23.676], [5.073, 5.086, 15.792], [3.769, 5.212, 21.734], [1.738, 4.338, 14.367], [1.051, 1.718, 21.926], [6.629, 6.968, 23.734], [0.171, 6.935, 20.218], [10.385, 6.251, 16.813], [7.367, 9.862, 15.066], [8.418, 0.243, 14.886], [6.454, 8.089, 17.72], [2.7, 10.48, 19.282], [6.56, 0.297, 12.359], [1.57, 3.28, 17.106], [1.991, 7.434, 12.282], [5.944, 6.859, 15.754], [7.093, 8.747, 12.061], [6.892, 7.517, 16.53], [9.16, 7.04, 12.827], [1.528, 2.242, 17.978], [5.564, 2.023, 13.643], [8.725, 2.39, 15.808], [8.012, 5.249, 16.802], [1.317, 8.648, 19.519], [7.984, 2.5, 13.084], [0.04, 8.387, 17.66], [9.565, 0.937, 17.328]]}, "structure_after_r2SCAN": {"cell_angstrom": [10.5, 10.5, 29.0], "elements": "O O Si O Si O Si O O O O Si O Si O O Si O O O O O O Si O O O O Si O O O Si Si Si O O Si O O Si O Si O O Si Si O O Si O Si Si O Si Si O O O O O O O O O O O Si O O Si Si O O Hf Hf O O O Hf Hf O O O O Hf Hf O Hf O Hf Hf O O O O O O O Hf Hf O O O O O O O O O Hf Hf O O O Hf Hf O O Hf O Hf O O O O Hf O Hf Hf O Hf Hf O O O O O Hf O Hf O O O Dy B O O O Dy B O O O B O O O Dy B Dy O O O", "tags": "00001100111011010101000000110000100001011011001110101111010001100100101011122122111212212221211121221111211112211212122221222111222112221212122111111111111111111111", "positions_angstrom": [[2.664, 7.051, 7.475], [5.564, 3.476, 7.947], [6.219, 0.589, 6.976], [2.446, 10.055, 8.886], [6.296, 4.276, 10.547], [9.658, 9.277, 11.862], [6.163, 3.412, 6.446], [1.375, 8.033, 5.442], [9.837, 5.146, 18.703], [7.31, 3.11, 9.984], [5.013, 2.965, 16.298], [8.824, 4.387, 7.264], [6.422, 4.305, 12.165], [6.704, 3.274, 13.376], [7.292, 1.156, 8.089], [1.371, 5.582, 10.577], [5.41, 6.345, 5.953], [3.579, 7.02, 9.899], [6.736, 7.254, 5.643], [0.144, -0.003, 9.82], [0.376, 8.959, 7.694], [8.032, 5.595, 7.944], [9.531, 3.603, 8.504], [0.558, 3.048, 8.526], [3.46, 4.846, 8.525], [6.916, 9.828, 6.242], [8.464, 6.597, 16.596], [5.838, 0.933, 10.46], [0.179, 8.973, 6.095], [4.008, 6.889, 5.258], [3.392, 2.081, 8.547], [5.607, 4.732, 5.629], [1.085, 4.122, 11.196], [7.649, 8.38, 6.434], [3.836, 6.4, 8.402], [9.908, 4.815, 6.124], [5.872, 1.86, 5.98], [9.758, 0.213, 11.106], [5.21, 6.528, 7.551], [1.142, 8.064, 9.977], [9.739, 2.714, 12.768], [7.77, 8.082, 8.044], [4.558, 0.227, 18.739], [8.612, 7.276, 10.268], [9.162, 8.438, 5.796], [3.307, 0.58, 7.924], [7.688, 6.719, 9.056], [10.306, 1.326, 12.121], [10.048, 3.95, 11.754], [0.934, 4.253, 6.018], [2.066, 3.831, 12.432], [4.21, 3.451, 8.81], [7.112, 1.512, 9.686], [6.57, 5.78, 9.916], [1.022, 9.374, 9.082], [8.556, 7.995, 11.741], [0.987, 2.714, 5.396], [4.785, 3.706, 10.309], [1.383, 4.032, 7.547], [1.86, 5.415, 5.385], [4.829, 0.07, 7.672], [1.198, 3.033, 9.992], [8.278, 0.712, 10.62], [2.594, 0.757, 6.469], [7.766, 3.491, 6.464], [10.389, 2.983, 14.199], [0.278, 0.039, 5.589], [2.464, 6.873, 5.855], [2.092, 2.916, 15.73], [0.528, 1.597, 7.778], [2.13, 7.016, 10.694], [1.073, 1.298, 6.248], [0.487, 3.137, 20.081], [6.904, 4.073, 14.741], [9.365, 1.19, 19.34], [2.893, 8.673, 23.263], [1.422, 8.676, 21.87], [3.728, 5.069, 14.678], [9.393, 8.684, 21.663], [2.895, 1.671, 23.263], [7.027, 8.507, 19.516], [8.326, 10.094, 19.325], [4.829, 4.923, 17.703], [1.747, 10.424, 23.684], [6.416, 10.117, 14.581], [2.894, 5.169, 23.261], [10.81, 3.422, 22.148], [8.072, 2.749, 19.074], [8.147, 5.174, 23.247], [4.192, 6.922, 23.633], [5.557, 6.923, 22.158], [2.386, 1.91, 19.797], [4.19, 10.422, 23.638], [4.73, -0.023, 17.144], [9.347, 4.504, 16.203], [0.58, 0.206, 20.012], [9.394, 1.673, 21.665], [0.46, 8.943, 14.865], [1.425, 5.172, 21.864], [5.554, 10.423, 22.16], [1.217, 5.049, 19.526], [5.594, 10.055, 19.795], [1.566, 4.518, 17.42], [2.665, 6.524, 18.991], [4.139, 8.677, 21.677], [2.946, 3.875, 19.838], [7.309, 4.681, 17.45], [4.624, 1.855, 18.946], [7.993, 6.805, 19.864], [6.669, 8.674, 21.864], [5.558, 3.422, 22.157], [9.88, 9.602, 16.381], [5.966, 4.053, 19.918], [6.671, 1.671, 21.871], [7.054, 1.614, 16.763], [10.812, 6.923, 22.146], [0.56, 7.578, 13.486], [9.444, 6.926, 23.616], [7.001, 10.421, 23.682], [8.146, 8.674, 23.249], [9.397, 5.175, 21.662], [4.322, 5.489, 19.498], [1.747, 3.423, 23.684], [9.442, 10.426, 23.626], [4.143, 1.67, 21.677], [8.06, 8.726, 15.729], [8.2, 4.938, 19.793], [0.929, 6.027, 14.684], [8.148, 1.672, 23.253], [10.809, 10.426, 22.15], [4.191, 3.419, 23.633], [5.483, 1.161, 15.719], [6.106, 3.063, 18.155], [6.671, 5.174, 21.863], [7.002, 3.427, 23.678], [1.749, 6.92, 23.679], [5.428, 7.036, 20.072], [9.442, 3.425, 23.618], [5.358, 5.058, 15.768], [4.143, 5.169, 21.677], [1.971, 4.298, 14.349], [1.425, 1.674, 21.868], [7.003, 6.925, 23.677], [0.509, 6.878, 20.156], [10.694, 6.216, 16.833], [7.672, 9.857, 15.026], [8.7, 0.265, 14.882], [6.848, 8.122, 17.662], [3.047, 10.414, 19.269], [6.641, 0.23, 12.326], [1.88, 3.202, 17.046], [2.126, 7.45, 12.256], [6.242, 6.831, 15.745], [7.156, 8.671, 12.061], [7.23, 7.5, 16.472], [9.311, 7.024, 12.801], [1.897, 2.184, 17.939], [5.718, 1.987, 13.622], [8.975, 2.371, 15.873], [8.318, 5.217, 16.714], [1.608, 8.611, 19.45], [8.113, 2.452, 12.982], [0.332, 8.367, 17.596], [9.893, 0.914, 17.298]]}, "notes_on_the_results": {"known_limit": "Where our DFT code holds a lanthanide's 4f shell in the core, it uses pslibrary's PAW files with an added f projector. That projector was set by agreement with VASP, so a repeat in VASP isn't wholly independent. "}, "run_times": ["melt and quench of 2 cells with the learned potential PET-MAD, 64 runs (164 atoms): 2,063 to 5,415 s each on 4 vCPUs (AMD EPYC, Intel Xeon).", "r²SCAN relaxation in our DFT code, 128 runs (164 atoms): 121 to 945 s each on 16 vCPUs (AMD EPYC, Intel Xeon).", "HSE06 single point in our DFT code, 4 runs (164 atoms): 488 to 1,310 s each on 16 vCPUs (AMD EPYC, Intel Xeon)."]}